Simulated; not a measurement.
{"formula": "Eu2AuGe3", "space_group": "Fmmm", "property": "Bader charges", "method": {"name": "r²SCAN, with Bader's analysis of the density", "program": "our DFT code", "known_error": "In our tests on over 100 crystals, our DFT code's and VASP's mean charges of an element differed by 0.01 e in the median, and by about 0.3 e at most, in perchlorates, where our DFT code's match a calculation with all the electrons."}, "notes": ["A Bader charge is not an oxidation state: in a salt it's usually smaller, and in an alloy it also counts how the atoms share the space.", "Our own script averages the atoms' charges, and gives any maximum of the density on a bond between two like atoms of a non-metal or metalloid to those atoms.", "Electrons between the atoms, as in an electride, count as an atom's unless the density has a maximum there.", "The values leave out spin–orbit coupling.", "The remaining notes are on the crystal's structure and ground state.", "r²SCAN puts Eu's filled 4f levels too high, which narrows the gap of a compound of divalent Eu or closes it, and its volume can be 5% too small.", "r²SCAN can choose the wrong magnetic order in a metal."], "caution": "The crystal's structure or ground state is in some doubt; see the notes after the results.", "values": {"mean_charges_e": {"Eu": 1.37, "Au": -1.04, "Ge": -0.57}, "mean_basin_volumes_Å3": {"Eu": 20.7, "Au": 27.8, "Ge": 24.0}}, "structure": {"cell": {"a": 8.589, "b": 8.865, "c": 14.85}, "sites": [["Eu", "8f", 0.25, 0.25, 0.25], ["Eu", "8h", 0, 0.2466, 0], ["Au", "8i", 0, 0, 0.3335], ["Ge", "8i", 0, 0, 0.1648], ["Ge", "16n", 0.2483, 0, 0.0824]], "relaxed_in": "r²SCAN", "starting_structure": "a measured one from the Crystallography Open Database"}, "ground_state": {"method": "r²SCAN", "program": "our DFT code", "energy_above_hull_meV_per_atom": 0, "magnetic_order": "ferromagnetic", "kind_of_order_is_decided_in_this_method": false}, "notes_on_the_results": {"notes": ["The remaining notes are on the crystal's structure and ground state.", "The magnetic order is undecided, since the lowest states are too close to rank with confidence.", "Spin–orbit coupling takes the ground state's density of states at the Fermi level from 0.43 to 0.91 per eV per atom. So large a change may come from a sharp peak, and is then unreliable."]}, "run_times": {"this_property": ["Our DFT code, r²SCAN single point with Bader charges (12 atoms, 360 k-points, spin-polarised): 60 s on 16 vCPUs (AMD EPYC)."]}}